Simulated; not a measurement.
{"formula": "Mg6Sb5", "space_group": "R-3c", "property": "band gap", "method": {"name": "HSE06, without phonons or spin–orbit coupling", "program": "dft", "known_error": "In our tests HSE06 closed several narrow gaps, of up to 0.3 eV, and an optical one of 0.75 eV. A zero can also be false where the real crystal has a lower symmetry."}, "values": {"band_gap_eV": 0.0, "band_gap_with_spin_orbit_eV": null}, "structure": {"cell": {"a": 12.791, "c": 13.099}, "sites": [["Mg", "36f", 0.0747, 0.2424, 0.4125], ["Sb", "12c", 0, 0, 0.142], ["Sb", "18e", 0.3424, 0, 0.25]], "relaxed_in": "r²SCAN+rVV10", "starting_structure": "a guess, made by putting other elements into another crystal's structure, and relaxing or resizing it with learned potentials"}, "ground_state": {"method": "r²SCAN+rVV10", "program": "dft", "energy_above_hull_meV_per_atom": 103, "band_gap_eV": 0.0, "band_gap_with_spin_orbit_eV": 0.0, "magnetic_order": "none"}, "notes_on_the_results": {"notes": ["HSE06 with spin–orbit coupling wasn't run, since so plain a metal would have no gap with it either.", "The remaining notes are on the crystal's structure and ground state.", "The ground state's Fermi level lies about 0.2 eV below a gap of about 0.8 eV, with 2 holes between them for every 22 atoms."]}, "run_times": {"this_property": ["HSE06 single point with band energies (22 atoms, 32 k-points, bands at 2 k-points): 48 s on 32 vCPUs (AMD EPYC)."]}}